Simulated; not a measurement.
{"formula": "Ca8AsP3I4", "space_group": "R-3m", "property": "point defect", "of": {"defect": "Ca vacancy", "site": ["Ca", "6c", 0, 0, 0.2697]}, "method": {"name": "r²SCAN+rVV10 supercell at one k-point, searched from several starting structures in PBEsol, corrected for its size, and set against HSE06's band edges", "program": "VASP 6.6.1, with our DFT code for the band edges and the permittivity, and pydefect 0.10.1 for the correction", "known_error": "This sort of defect wasn't checked systematically, but donors' levels deeper than 0.1 eV were 0.4 eV from measured ones on average, and anion vacancies' 0.6 eV, and localised holes were up to 0.8 eV too deep; formation energies were 0.5 eV off for Schottky and Frenkel pairs, nearly all in halides, and a like calculation of neutral oxygen vacancies was 0.8 eV off."}, "notes": ["Charges from +4 to −2 were calculated, in a supercell of 64 atoms whose images lie 12.4 Å apart. There, at one mean-value k-point, away from Γ, VASP relaxed 32 defect structures with PBEsol, and then, with r²SCAN+rVV10, the best at each charge that the defect held. A relaxation stops, often at its first step in the second functional, once it is predicted to gain under 4 meV more in the first or 8 meV in the second, and that gain is counted. One that runs out of steps may have up to 50 meV left. The size correction (after Kumagai and Oba) uses a static permittivity of 9.9 to 11.7 by axis. Of two sites it is on the one that is lowest at a charge of −2, by 0.01 eV in PBEsol. Its other charges were started only there, and on another site its levels may differ.", "At a charge of 0 or above, the vacancy's holes can bond the anions around it in many ways. So further starting structures brought those anions together, or moved one towards the empty site. The most promising new structures, if any, were also relaxed in r²SCAN+rVV10, and count where it finds them clearly lower. A still lower one isn't ruled out.", "Only the nearest neighbours are listed, so longer bonds may be left out.", "The remaining notes are on the crystal's structure and ground state.", "The gap in r²SCAN+rVV10 is typically 20 to 30% too narrow, by our tests."], "caution": "Some of these results are doubtful; see the notes after them.", "structure": {"cell": {"a": 8.6, "c": 22.118}, "sites": [["Ca", "6c", 0, 0, 0.2697], ["Ca", "18h", 0.1648, 0.8352, 0.6026], ["As", "3a", 0, 0, 0], ["P", "9e", 0.5, 0, 0], ["I", "3b", 0, 0, 0.5], ["I", "9d", 0.5, 0, 0.5]], "relaxed_in": "r²SCAN+rVV10", "starting_structure": "a calculated one from the Alexandria database"}, "values": {"host_band_gap_eV": 2.27, "stable_charges": null, "transition_levels": [{"charges": "0/-1", "above_valence_band_eV": null, "below_conduction_band_eV": null}, {"charges": "-1/-2", "above_valence_band_eV": 1.1, "below_conduction_band_eV": 1.17, "kind": "hole localised at the defect"}], "formation_energy_with_fermi_level_at_valence_band_top_eV": {"0": null, "-1": 3.4, "-2": 4.51}, "formation_energy_with_fermi_level_in_mid_gap_eV": 2.24, "growth_for_these_energies": {"favours_the_defect": "most", "chemical_potentials_from_elements_at_0_K_eV": {"Ca": -2.23}, "in_equilibrium_with": ["solid Ca₂AsI from the Materials Project", "solid Ca₂PI from the Materials Project", "solid Ca₅P₈ from the Materials Project", "solid Ca₃AsI₃ from the Materials Project"]}, "opposite_growth": {"chemical_potentials_from_elements_at_0_K_eV": {"Ca": 0.0}, "in_equilibrium_with": ["elemental Ca"], "adds_to_formation_energy_eV": 2.23}, "unpaired_electrons": {"-1": 1, "-2": 0}, "capture_of_a_carrier": {"charge_before": -1, "captures": "electron", "zero_phonon_line_eV": 1.17, "relaxation_energy_eV": 0.34, "mean_phonon_energy_meV": 27, "huang_rhys_factor": 12.5, "classical_barrier_to_nonradiative_capture_eV": 0.49, "emission_peak_if_radiative_eV": 0.82, "emission_width_at_300_K_eV": 0.33}}, "ground_state": {"method": "r²SCAN+rVV10", "program": "our DFT code", "energy_above_hull_meV_per_atom": 1, "magnetic_order": "none"}, "notes_on_the_results": {"notes": ["Aligned by the mean electrostatic potential, HSE06's valence-band top lies 0.25 eV below r²SCAN+rVV10's, and its conduction-band bottom 0.19 eV above r²SCAN+rVV10's, whose gap is 1.83 eV with the supercell's settings. These values leave out spin–orbit coupling, which narrows the ground state's gap by 0.06 eV. Unless it is said below, a deep level stays put while those edges move, so its depth changes by that edge's shift.", "The level (0/−1) isn't given: a further hole may well be held like the one before it, but this method can't show how deeply. At the level (−1/−2) the hole is localised on a single P (one with 5 Ca neighbours). Its energy is taken from the orbital that it empties, in the distorted cell with that orbital filled, since r²SCAN would spread it out, and moves with the valence-band top from r²SCAN to HSE06.", "At a charge of −2, its 3 nearest P (at first 2.85 Å away) move about 0.15 Å outwards, and its 3 nearest I (at first 3.37 Å away) move by under 0.05 Å on average. At a charge of +2, one P atom nearby moves 2.5 Å, into the empty site, and then has 2 P at 2.28 Å. At a charge of +3, with one unpaired electron and 51% of the atoms' spin on one P, one P atom nearby moves 2.6 Å, into the empty site, and then has 2 P at 2.19 Å. At a charge of −1 the defect has the localised hole. 50% of its orbital is on one P, with 13% on another P and 9% on one Ca, up to 4.4 Å away. The first P's 5 bonds to Ca, of 2.77 Å, lengthen by 0.09 Å.", "At a charge of +4 it or the atoms near it can rearrange, but the best such structure that was found misses being stable by 0.59 eV where it comes nearest: one P atom nearby moves 2.6 Å, into the empty site, and then has 2 P at 2.09 Å.", "At a charge of −1 the defect can capture an electron from the conduction-band bottom, which frees 1.17 eV. The atoms then move, by 2.0 amu^½ Å in mass-weighted distance, and give 0.34 eV to phonons, so the emission peaks at 0.82 eV. Of that relaxation, 0.14 eV is the correction for the cell's size, mostly for the ions' polarisation beyond it. The motion and its forces are only those within the cell. By the forces that set off that motion, the phonons' mean energy is 27 meV, and so the Huang–Rhys factor is 13. That makes the band 0.23 eV wide at half its height in the cold, and 0.33 eV at 300 K. The two states' parabolas cross 0.49 eV up, which is the classical barrier to capture without light. Any error in HSE06's gap passes into these energies. Stiff modes rule the phonons' mean energy, so the Huang–Rhys factor is a lower bound. In our tests in GaN, this method's emission peaks were 0.15 to 0.9 eV too low.", "These further numbers aren't settled. A state at a charge of 0 isn't counted, since this method can't put a further, loosely held hole on the same footing as the trapped first one. If it is counted, then by r²SCAN+rVV10's own states, at +4, +3, +2, +1, 0, −1 and −2, without the trapped one, the metastable (0/−1) lies 0.66 eV above the valence-band top, and (+2/−1) lies 0.79 eV above the valence-band top.", "Whether a charge more positive than 0 is stable isn't known, since that turns on an energy that this method can't give.", "These numbers aren't settled, and are only for information. The charges that came out stable are +3, +2, −1 and −2. With the Fermi level at the valence-band top, the formation energy came out at 1.49 eV at a charge of +4, 0.90 eV at +3, 1.20 eV at +2, 2.22 eV at +1 and 3.26 eV or less at 0. A bound isn't a run's energy, but that of the next charge with a weakly bound carrier added. Counted from the valence-band top, the runs put the level (+3/+2) at 0.31 eV and the level (+2/−1) at 0.73 eV.", "I₂ is taken as no richer than at 1000 K and 1 bar, and all else is at 0 K. With the Fermi level less than 0.01 eV below the conduction-band bottom its energy is below zero, so it would form until it had pushed the Fermi level back."]}, "run_times": {"this_property": ["Our DFT code, r²SCAN single point, 2 runs (16 atoms): 11 s (25 k-points) and 24 s (108 k-points) on 4 vCPUs (Intel Xeon).", "Our DFT code, r²SCAN single point with band energies (16 atoms, 25 k-points, bands at 35 k-points): 10 s on 16 vCPUs (Intel Xeon).", "Our DFT code, r²SCAN single point with band energies, 2 runs (16 atoms): 10 s (25 k-points, bands at 3 k-points) and 22 s (50 k-points, bands at 4 k-points) on 4 vCPUs (Intel Xeon).", "Our DFT code, HSE06 single point (16 atoms, 25 k-points): 54 s on 16 vCPUs (Intel Xeon).", "Our DFT code, r²SCAN DFPT Γ-point phonons, permittivity and Born charges with their ground state (16 atoms, 50 k-points, further k-points of its own for the field's response): 1.8 min on 16 vCPUs (Intel Xeon).", "pydefect, finite-size charge corrections, 37 runs: 2 to 4 s each on 4 vCPUs, summing to 84 s.", "Its runs, timed or not, include those on the perfect crystal, and any on an element, but not those behind its hull of competing phases."]}}